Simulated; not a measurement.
{"formula": "CsCuH2", "space_group": "R-3m", "property": "relaxed structure and formation energy", "method": {"name": "r²SCAN", "program": "dft", "known_error": "On compounds other than oxides and halides in our tests, it missed measured formation enthalpies by 0.06 eV per atom and volumes by 1.6% on average. Its competing phases and elements may have used any of our builds. Put on one zero, their energies agreed within 0.13 meV per atom in nine of ten, but about one magnetic run in fifty ended in another state."}, "notes": ["A learned potential took the relaxation's first steps, and DFT finished it. No distortion of lower symmetry was looked for, except any that an order of spins or orbitals brings, so the crystal may be unstable against one.", "The hull is built from a list of measured and predicted phases of these elements, in the same method. Most of those were relaxed by a learned potential and then loosely by DFT, which in a few left the potential's cell as it was.", "In our tests the cohesive energies of 22 transition metals missed by 0.4 eV per atom on average, and a compound carries its elements' errors in proportion.", "The formation energy leaves out zero-point energy, which matters with so much hydrogen.", "A label such as H1 counts that element's sites, in the structure's order.", "The formation energy is relative to bcc Cs, fcc Cu and H₂ molecules."], "caution": "Some of these results are doubtful; see the notes after them.", "structure": {"cell": {"a": 9.325, "c": 17.512}, "sites": [["Cs", "18h", 0.1398, 0.8602, 0.1034], ["Cu", "18h", 0.0948, 0.9052, 0.3049], ["H", "18h", 0.1072, 0.8928, 0.7194], ["H", "18h", 0.1397, 0.8603, 0.3971]], "relaxed_in": "r²SCAN", "before_relaxation": {"source": "a calculated one from the Alexandria database", "space_group": "R-3m", "cell": {"a": 9.431, "c": 17.724}, "sites": [["Cs", "18h", 0.1414, 0.8586, 0.1025], ["Cu", "18h", 0.0951, 0.9049, 0.3043], ["H", "18h", 0.1071, 0.8929, 0.7189], ["H", "18h", 0.1398, 0.8602, 0.3971]]}}, "values": {"formation_energy_eV_per_atom": -0.126, "energy_above_hull_meV_per_atom": 81, "cohesive_energy_eV_per_atom": 2.44, "band_gap_eV": 0.44, "gap_is_direct": false, "least_direct_gap_eV": 0.72, "density_g_per_cm3": 4.5, "volume_Å3_per_atom": 18.32, "magnetic_order": "none", "dimensions_of_bonding": 3, "is_polar": false, "nearest_neighbours_Å": {"Cu–H": 1.69, "Cs–H": 2.88}, "neighbours": {"Cs": "6 H at 2.88 to 3.31 Å", "Cu": "4 H (2 at 1.69, 1 at 1.71 and 1 at 1.77 Å) and 3 Cu (1 at 2.53 and 2 at 2.65 Å) [CuH₄, with angles of 87, 106, 113 and 124°]", "H1": "2 Cu at 1.69 Å (103° apart) and 3 Cs (1 at 3.07 and 2 at 3.31 Å)", "H2": "2 Cu at 1.71 and 1.77 Å (93° apart) and 3 Cs (2 at 2.88 and 1 at 3.04 Å)"}, "shortest_distances_of_other_pairs_Å": {"Cs–Cu": 3.56, "Cs–Cs": 3.83}, "lowest_mixture_of_other_formulas": [{"formula": "Cs3Cu2H5", "space_group": "Pnma", "share_of_atoms": 0.833, "formation_energy_eV_per_atom": -0.198, "structure_is_by_analogy": true}, {"formula": "Cu", "share_of_atoms": 0.083}, {"formula": "H2", "share_of_atoms": 0.083}], "energy_above_that_mixture_meV_per_atom": 40}, "notes_on_the_results": {"notes": ["With a gap as narrow as this crystal's, r²SCAN can put the wrong valley lowest, as it does in Ge.", "Through its 4 H, Cu shares an edge with 1 Cu, and corners with 2 Cu (Cu–H–Cu 103°). That count leaves out Cs.", "The crystal lies 81 meV per atom above another structure of this formula, one from our own calculations in space group C2/c. That structure has a formation energy of −0.206 eV per atom and 19.5 Å³ per atom, and is listed with 8 atoms in its primitive cell. On its own mesh of k-points, that structure's gap is 1.6 eV in r²SCAN.", "No moments survive from a start with parallel spins.", "The band gap is indirect, from the zone-boundary point k = (0, 0.5, 1) to Γ. The least direct gap lies at a point near k = (0.05, 0.15, 0.09). Here k is in the reciprocal axes of the conventional cell.", "In r²SCAN, a gap as narrow as this crystal's is often half the real one, or less."]}, "run_times": {"relaxation_and_ground_state": ["The learned potential PET-MAD, first guess at the structure, which DFT may not use (24 atoms): 21 s on 4 vCPUs (AMD EPYC).", "r²SCAN single point, 2 runs (24 atoms): 30 s (3×3×3 k-mesh, spin-polarised) and 30 s (80 k-points) on 4 vCPUs (Intel Xeon).", "r²SCAN single point (24 atoms, 128 k-points): 10 s on 16 vCPUs (Intel Xeon).", "r²SCAN relaxation (24 atoms, 50 k-points, 5 steps): 7 s on 16 vCPUs (AMD EPYC).", "r²SCAN single point with band energies, 3 runs (24 atoms, 4×4×4 k-mesh): from 10 s (bands at 15 k-points) to 20 s (bands at 27 k-points) on 16 vCPUs (Intel Xeon), summing to 47 s.", "r²SCAN single point with band energies (24 atoms, 4×4×4 k-mesh, bands at 8 k-points): 36 s on 4 vCPUs (Intel Xeon).", "Together these used 25 vCPU-minutes."]}}